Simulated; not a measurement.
{"formula": "Er2Ge2O7", "space_group": "P4_12_12", "property": "point defect", "of": {"defect": "F on O's site", "site": ["O", "8b", 0.0342, 0.0778, 0.872]}, "method": {"name": "HSE06 supercell at one k-point, with the atoms held where r²SCAN left them after a search in PBEsol, and corrected for its size", "program": "VASP 6.6.1, with our DFT code for the band gap and the permittivities, and pydefect 0.10.1 for the correction"}, "notes": ["Only the nearest neighbours are listed, so longer bonds may be left out.", "The remaining notes are on the crystal's structure and ground state.", "A real form can lie above another if it is made at high pressure or temperature. DFT can also misrank two forms, as r²SCAN puts rutile above anatase, and hcp Co above bcc.", "Er is calculated as trivalent, with its 4f electrons held in the core, so their moment and levels are left out. Its PAW file is pslibrary's, regenerated with an added f projector that was set by agreement with VASP.", "The gap in r²SCAN is usually too narrow, but the 4f levels that are left out, above all Pr's and Tb's, can really lie inside a wide gap, and make the real one narrower still."], "caution": "Some of these results are doubtful; see the notes after them.", "values": {"host_band_gap_eV": 5.77, "stable_charges": [1, -1], "transition_levels": [{"charges": "+1/-1", "above_valence_band_eV": 4.22, "below_conduction_band_eV": 1.56}]}, "structure": {"cell": {"a": 6.754, "c": 12.304}, "sites": [["Er", "8b", 0.1265, 0.3546, 0.1145], ["Ge", "8b", 0.1005, 0.151, 0.6315], ["O", "4a", 0.8041, 0.8041, 0], ["O", "8b", 0.0342, 0.0778, 0.872], ["O", "8b", 0.0645, 0.6623, 0.179], ["O", "8b", 0.1432, 0.3192, 0.2942]], "relaxed_in": "r²SCAN", "starting_structure": "a measured one from the Crystallography Open Database"}, "ground_state": {"method": "r²SCAN", "program": "our DFT code", "energy_above_hull_meV_per_atom": 16, "magnetic_order_without_4f_moments": "none"}, "notes_on_the_results": {"notes": ["Charges from +1 to −1 were calculated, in a supercell of 88 atoms whose images lie 9.6 Å apart. There, at one mean-value k-point, away from Γ, VASP relaxed 13 defect structures with PBEsol, and then, with r²SCAN, the best at each charge that the defect held. A relaxation stops, often at its first step in the second functional, once it is predicted to gain under 4 meV more in the first or 8 meV in the second, and that gain is counted. One that runs out of steps may have up to 50 meV left. The size correction (after Kumagai and Oba) uses a static permittivity of 10.1 to 11.7 by axis. Of three sites it is on the one that is lowest at a charge of +1, by 0.20 and 0.26 eV in PBEsol. Its other charges were started only there, and on another site its levels may differ. Of the four sites that O has, only three were calculated.", "VASP then ran HSE06 on three of the defect's structures and on the perfect cell, with the atoms held. Those are the states that were stable in r²SCAN or might become so, and the hybrid hasn't tested any other charge. The valence-band top is the perfect cell's highest level, moved by r²SCAN's step from its k-point to the true top, and the gap of 5.8 eV is HSE06's by our DFT code. The 4f electrons of Er are held in the core, so any band edge, level or trapping that they would bring is left out.", "As the Fermi level rises through the gap, the defect's charge goes from +1 to −1. (+1/−1) lies 4.22 eV above the valence-band top and 1.56 eV below the conduction-band bottom. It takes more than one electron at once (negative U), and there the charge 0 lies 0.39 eV higher.", "Counting from the valence-band top, the study from r²SCAN's energies, in the same gap, has (+1/−1) at 4.10 eV.", "At a charge of +1, it has 1 Ge at 1.85 Å and 2 Er at 2.31 to 2.55 Å, where O had 1 Ge at 1.74 Å and 2 Er at 2.20 to 2.34 Å. At a charge of −1, it has 3 Er at 2.14 to 2.31 Å and 1 O at 2.42 Å, where O had 1 Ge at 1.74 Å and 2 Er at 2.20 to 2.34 Å (of which 1 Ge is now 2.68 Å away), and lies 1.3 Å off the site, and one O atom has moved 1.0 Å away from the defect's site.", "HSE06 often makes so wide a gap too narrow, by a few tenths of an eV or, in the widest, by over 2 eV, so levels may lie further from one edge or both than is given, and one just inside the true gap may be missed.", "The remaining notes are on the crystal's structure and ground state.", "The crystal lies 16 meV per atom above another structure of this formula, one built by analogy with a form of Ho₂Ge₂O₇, in space group Fd-3m."], "on_the_method": {"known_error": "Twenty donors' levels were 0.13 eV from measured ones on average, but the eight deeper than 0.1 eV were 0.3 off and the worst 1.2."}}, "run_times": {"this_property": ["Our DFT code, r²SCAN single point (44 atoms, 16 k-points): 27 s on 4 vCPUs (Intel Xeon).", "Our DFT code, HSE06 single point (44 atoms, 8 k-points): 1.7 min on 16 vCPUs (Intel Xeon).", "Our DFT code, r²SCAN single point with band energies (44 atoms, 75 k-points, bands at 4 k-points): 20 s on 16 vCPUs (Intel Xeon).", "Our DFT code, r²SCAN DFPT Γ-point phonons, permittivity and Born charges with their ground state (44 atoms, 16 k-points, 72-point k-mesh for the field's response in a reduced basis): 38 min on 16 vCPUs (Intel Xeon).", "pydefect, finite-size charge corrections, 14 runs: 2 to 3 s each on 4 vCPUs (AMD EPYC), summing to 37 s.", "Its runs, timed or not, include those on the perfect crystal, and the semilocal search for the defect's structures."]}}